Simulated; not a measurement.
{"formula": "Ag2FeSiS4", "space_group": "Pc", "property": "piezoelectric response", "method": {"name": "r²SCAN, from the Berry phases and stresses of strained cells, the Born charges and the vibrations at Γ, at 0 K, with those charges from Berry phases, and with the electronic permittivity in HSE06, in its magnetic order", "program": "dft", "known_error": "In our tests of r²SCAN on three crystals like wurtzite, d₃₃ was 2 to 20% from the measured one, and a soft crystal's coefficients, or those whose electrons' and atoms' parts largely cancel, can be much further off; none of those tests was on a magnet."}, "notes": ["Perturbation theory here doesn't take r²SCAN with spin, so the electronic permittivity, on which k² and g rest in part, is HSE06's. In our tests HSE06's electronic permittivity was 5% below the measured one in MnO, and 7 to 25% below PBEsol+U's in four oxides.", "The coefficients are the independent ones of one domain, in Voigt's notation, with x along a and y in the plane of a and b. e is for a held strain, and d for a free crystal. Both change sign in the inverted crystal.", "The remaining notes are on the crystal's structure and ground state.", "r²SCAN can choose the wrong magnetic order, or give one to a crystal that really has none."], "caution": "Some of these results are doubtful; see the notes after them.", "values": {"largest_longitudinal_e_C_per_m2": 0.35, "largest_longitudinal_d_pC_per_N": 6.8, "largest_shear_d_pC_per_N": 10.9, "size_of_hydrostatic_d_pC_per_N": 1.2, "largest_longitudinal_g_mV_m_per_N": 88.2, "largest_thickness_coupling_k2_percent": 1.5, "largest_shear_thickness_coupling_k2_percent": 3.7, "largest_clamped_film_e31f_C_per_m2": 0.4, "largest_harvesting_figure_GPa": 2.2, "e_C_per_m2": {"e11": -0.35, "e12": 0.24, "e13": 0.17, "e15": 0.0, "e24": 0.03, "e26": 0.12, "e31": 0.08, "e32": -0.07, "e33": -0.03, "e35": 0.16}, "d_pC_per_N": {"d11": -6.7, "d12": 5.0, "d13": 2.9, "d15": 0.3, "d24": 2.3, "d26": 8.4, "d31": 1.3, "d32": -1.3, "d33": -0.5, "d35": 9.1}, "elastic_constants_GPa": {"C11": 112, "C12": 51.3, "C13": 51.0, "C22": 87.3, "C23": 53.0, "C33": 88.0, "C44": 15.9, "C55": 18.0, "C66": 14.8, "C15": 1.7, "C25": 0.0, "C35": 1.7, "C46": -1.1}}, "structure": {"cell": {"a": 6.437, "b": 6.606, "c": 10.09, "beta": 129.03}, "sites": [["Ag", "2a", 0, 0.1491, 0], ["Ag", "2a", 0.2367, 0.3215, 0.7456], ["Fe", "2a", 0.7462, 0.3177, 0.2402], ["Si", "2a", 0.5014, 0.1857, 0.4941], ["S", "2a", 0.153, 0.1982, 0.4773], ["S", "2a", 0.4119, 0.3169, 0.2699], ["S", "2a", 0.6131, 0.1238, 0.0068], ["S", "2a", 0.8217, 0.3407, 0.7207]], "relaxed_in": "r²SCAN", "starting_structure": "a calculated one from the Materials Project"}, "ground_state": {"method": "r²SCAN", "program": "dft", "energy_above_hull_meV_per_atom": 6, "magnetic_order": "antiferromagnetic"}, "notes_on_the_results": {"notes": ["Those differ slightly, which adds to the error of any difference between the runs, and can by itself fail a check.", "The longitudinal e is largest in size along (x, y, z) = (−1.00, 0.00, 0.03), at +0.35 C/m². Of that, −0.56 comes from the electrons with the atoms held, and +0.91 from the atoms' shifts.", "A plate's most nearly longitudinal thickness vibration has a coupling k² of up to 1.5%, with the plate's normal along (x, y, z) = (−1.00, 0.00, 0.06). Along it, the static permittivity with the cell held is 8.2, and the stiffness against stretching is 112 GPa. A shear thickness vibration's k² is up to 3.7%, with the normal along (x, y, z) = (−0.83, 0.43, 0.37). Its motion is along (x, y, z) = (0.46, 0.63, 0.62), with an e of 0.25 C/m² in size and a stiffness at zero field of 22.6 GPa. The static permittivity along that normal is 8.3.", "In a film that its substrate holds in the plane, the transverse coefficient e₃₁,f, which is the charge on its faces for a stretch in the plane, is up to 0.40 C/m² in size, with the film's normal along (x, y, z) = (−1.00, 0.00, 0.04). With that normal, e₃₁,f is −0.40 C/m² for a stretch along (x, y, z) = (0.00, 1.00, 0.00), against −0.34 for one across that. Of the −0.40, +0.52 comes from the electrons with the atoms held, and −0.92 from the atoms' shifts. The harvesting figure e₃₁,f²/ε is up to 2.2 GPa, with the normal along (x, y, z) = (−1.00, 0.00, 0.04), where the film's relative permittivity is 8.3.", "In size, the largest longitudinal d is 6.8 pC/N, along (x, y, z) = (−1.00, 0.00, 0.03). The largest voltage coefficient g of a plate with electrodes on its faces, which is d over the free crystal's permittivity, both along its normal, is 88.2 mV m/N, along (x, y, z) = (−1.00, 0.00, 0.03). The largest shear coefficient of any cut is 10.9 pC/N in size, with the field along (x, y, z) = (0.86, 0.52, 0.00), and the shear in a plane that contains the field. The hydrostatic coefficient, which is the polarisation that an equal pressure on all sides gives, is 1.2 pC/N in size.", "For comparison, the crystal was relaxed again and calculated wholly in PBEsol, with a U of 3.5 eV on Fe. Its volume there is 2.3% smaller. Its gap on the k-mesh is then 1.68 eV. That gives a largest longitudinal e of 0.32 C/m² and d of 5.8 pC/N. That relaxation, and any run in PBEsol with phonons or Berry phases, count in this record's times, but not in its values.", "The remaining notes are on the crystal's structure and ground state.", "Without a U, the gap in r²SCAN of a compound with moments on an open d shell can be several times too narrow."]}, "run_times": {"this_property": ["r²SCAN finite-difference Γ-point phonons with their ground state (32 atoms, 32 k-points, spin-polarised): 1.9 h on 16 vCPUs (AMD EPYC).", "r²SCAN single point with Berry-phase polarisation, 49 runs (32 atoms, 96 k-points, spin-polarised): 9.2 to 22 min each on 16 vCPUs (AMD EPYC), summing to 9.7 h.", "HSE06 single point (32 atoms, 18 k-points, spin-polarised): 3.5 min on 16 vCPUs (AMD EPYC).", "HSE06 DFPT permittivity and Born charges with their ground state (32 atoms, 18 k-points, further k-points of its own for the field's response, spin-polarised): 28 min on 32 vCPUs (AMD EPYC).", "r²SCAN single point with Berry-phase polarisation, 9 runs (32 atoms, 175 k-points, spin-polarised): 84 s to 3.7 min each on 16 vCPUs (AMD EPYC), summing to 20 min.", "PBEsol+U single point, 2 runs (32 atoms, 18 k-points, spin-polarised): 94 s to 2.2 min each on 4 vCPUs (AMD EPYC).", "PBEsol+U single point (32 atoms, 60 k-points, spin-polarised): 47 s on 16 vCPUs (AMD EPYC).", "PBEsol+U search for the lowest filling of the orbitals (32 atoms, 9 k-points, spin-polarised, light settings): 5.8 min on 4 vCPUs (AMD EPYC).", "PBEsol+U relaxation (32 atoms, 18 k-points, spin-polarised, 5 steps): 47 s on 16 vCPUs (AMD EPYC).", "PBEsol+U single point with band energies, 2 runs (32 atoms, 60 k-points, spin-polarised): 90 s (bands at 55 k-points) and 2.3 min (bands at 31 k-points) on 16 vCPUs (AMD EPYC).", "PBEsol+U DFPT Γ-point phonons, permittivity and Born charges with their ground state (32 atoms, 24 k-points, spin-polarised): 4.4 h on 16 vCPUs (AMD EPYC).", "PBEsol+U single point with Berry-phase polarisation, 9 runs (32 atoms, 80 k-points, spin-polarised): 5.2 to 18 min each on 16 vCPUs (AMD EPYC), summing to 78 min.", "Together these used 300 vCPU-hours."]}}